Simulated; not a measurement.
{"material": "amorphous In₄₅Al₂₈Ga₂₇ oxide", "family": "amorphous oxide semiconductors", "design": {"base": "In", "second": "Ga", "second_percent": 27, "third": "Al", "third_percent": 28, "fourth": null, "fourth_percent": 0}, "nominal_atomic_percent": {"Al": 11.2, "Ga": 10.8, "In": 18.0, "O": 60.0}, "method": "One cell of this glass, which learned potentials quenched from the melt and DFT then relaxed. One cell's values scatter about the glass's. Springs kept the hot anions from pairing. So fast a quench leaves more disorder than a real glass has, and the composition may really crystallise or unmix. VASP then calculated the cells in r²SCAN+rVV10 at one k-point, without spin. A cell counts as relaxed if no force is over 0.15 eV/Å. A learned potential proposes how the ions follow a strain or a field, and directions in which it slides are pinned. That can leave one cell's modulus a fifth too high. The moduli are Voigt's averages, an upper bound. Neighbours are counted within 1.32 times the cation's usual distance to its three nearest anions, and their means are over the cations. The mean bond length averages each kind of bond's median. The formation energy is from the elements' crystals and molecules, whose runs had their own cutoff and k-meshes, with no correction. The electrons' responses are plain r²SCAN's. The spectrum is of independent electrons on a finer mesh, with the empty bands raised by HSE06's shift. Tauc's line is fitted where α is 30,000 to 200,000 per cm, and no gap is given where it ends well below the cells' lowest transitions. The index is at 633 nm, from ε∞ in a finite field, with that spectrum's dispersion.", "check_against_measurements": {"summary": "Against measurements on dense films and bulk glasses of oxides and oxynitrides, this method's mean error, and its root-mean-square error in a change, were: density 1% low and 5% (45 cases); Young's modulus 18% low and 21% (29 cases); index 1% high and 3% (34 cases); dielectric constant κ 3% low and 37% (76 cases); Tauc gap 13% low and 23% (31 cases, and 1 with no value). Over amorphous materials of all sorts, they were 1% high and 2% for 50 bond lengths, and 1% high and 13% for 53 coordination numbers. No formation energy or thermal conductivity was compared.", "properties": {"density": {"bar": "met", "least_change_taken_as_resolved": "12%"}, "Young's modulus": {"bar": "missed, with an error in a change of 21% (23% among films), against a bar of 11% and 64% for predicting no change", "least_change_taken_as_resolved": "26%"}, "refractive index": {"bar": "missed, with an error in a change of 4.1% among films, against a bar of 3.5% and 19% for predicting no change", "least_change_taken_as_resolved": "7%"}, "dielectric constant κ": {"bar": "missed, with an error in a change of 37% (45% among films), against a bar of 15% and 90% for predicting no change", "least_change_taken_as_resolved": "57%"}, "mean bond length": {"bar": "missed, with an error in a change of 2.7% among films, against a bar of 2% and 22% for predicting no change", "least_change_taken_as_resolved": "4%"}, "mean coordination number": {"bar": "missed, with an error in a change of 13% (15% among films), against a bar of 10% and 69% for predicting no change", "least_change_taken_as_resolved": "17%"}}}, "atoms_in_the_cell": {"Al": 11, "Ga": 11, "In": 18, "O": 60}, "density_g_per_cm3": 5.493, "youngs_modulus_gpa": 120.645, "mean_coordination": 5.025, "mean_bond_length_angstrom": 1.994, "formation_energy_ev_per_atom": -2.23, "static_dielectric_constant": 12.929, "refractive_index": 1.919, "bulk_modulus_gpa": 109.174, "shear_modulus_gpa": 45.844, "electronic_dielectric_constant": 3.555, "hse06_gap_between_levels_at_gamma_ev": 3.119, "failures": [], "structure_from_the_learned_potential": {"cubic_cell_side_angstrom": 10.76, "positions_angstrom": {"Al": [[2.761, 5.975, 10.749], [5.843, 6.296, 0.109], [10.596, 6.853, 5.937], [1.274, 4.83, 7.104], [8.476, 7.483, 9.803], [5.132, 9.708, 0.214], [9.876, 10.599, 2.557], [7.871, 6.948, 4.457], [5.277, 3.136, 1.223], [4.087, 7.131, 2.606], [4.019, 9.786, 2.965]], "Ga": [[0.75, 1.374, 4.617], [4.93, 1.577, 9.209], [10.41, 5.498, 10.588], [6.897, 2.535, 6.6], [1.971, 3.442, 9.889], [2.347, 7.617, 8.193], [10.407, 7.106, 2.859], [4.184, 10.488, 5.718], [3.278, 2.656, 6.249], [0.307, 9.81, 6.788], [1.599, 9.064, 3.856]], "In": [[0.594, 8.738, 0.304], [8.461, 10.663, 9.965], [8.049, 4.951, 1.979], [9.924, 2.339, 1.087], [7.727, 9.635, 6.391], [7.801, 5.781, 7.501], [5.664, 4.569, 4.479], [9.537, 3.956, 4.636], [9.991, 2.358, 7.822], [4.846, 7.528, 5.638], [2.232, 0.251, 8.676], [3.893, 1.955, 3.512], [7.318, 8.846, 2.13], [7.422, 3.53, 9.739], [5.704, 8.794, 8.51], [7.312, 1.562, 3.773], [4.65, 5.02, 7.982], [2.371, 0.936, 1.138]], "O": [[6.319, 5.38, 9.269], [3.355, 0.916, 6.856], [7.298, 10.368, 8.296], [9.399, 6.103, 9.173], [5.814, 2.798, 2.882], [4.273, 10.613, 1.38], [3.123, 2.015, 9.369], [3.397, 9.045, 4.812], [6.876, 8.147, 5.185], [9.825, 5.323, 3.078], [8.72, 7.806, 3.2], [9.545, 8.849, 9.982], [5.155, 7.996, 10.351], [10.549, 6.943, 1.013], [2.526, 0.185, 3.125], [0.216, 4.98, 5.756], [5.95, 2.231, 10.615], [6.211, 4.633, 0.921], [8.236, 10.505, 3.24], [1.019, 2.241, 0.202], [8.614, 2.928, 2.69], [1.336, 4.921, 0.213], [3.582, 2.716, 1.546], [5.315, 8.46, 2.595], [0.025, 1.305, 2.944], [4.075, 7.167, 7.673], [6.949, 5.826, 3.491], [9.778, 8.568, 6.515], [5.332, 9.435, 6.631], [4.641, 10.509, 9.403], [7.376, 0.914, 5.819], [9.604, 0.278, 0.891], [7.47, 7.68, 8.325], [9.123, 4.209, 0.299], [1.826, 10.241, 10.544], [4.262, 6.195, 4.095], [3.419, 4.763, 9.639], [4.851, 2.851, 5.33], [2.952, 4.312, 6.907], [5.627, 2.765, 7.956], [1.109, 6.599, 7.297], [8.881, 1.955, 9.62], [6.868, 9.947, 0.446], [0.776, 10.338, 5.078], [2.065, 7.406, 9.995], [0.217, 0.511, 7.926], [0.628, 7.47, 4.425], [7.474, 3.458, 5.074], [7.503, 6.991, 0.531], [2.775, 8.316, 2.501], [0.754, 3.726, 8.403], [5.924, 5.609, 6.388], [8.174, 3.644, 7.67], [2.215, 2.479, 4.729], [10.212, 2.236, 5.683], [5.003, 0.23, 4.09], [0.199, 9.191, 2.45], [8.856, 6.232, 5.726], [4.135, 6.202, 1.1], [1.933, 9.264, 7.564]]}}, "structure_relaxed_by_dft": {"cubic_cell_side_angstrom": 10.734, "positions_angstrom": {"Al": [[2.759, 5.963, 0.007], [5.833, 6.29, 0.107], [10.572, 6.828, 5.935], [1.272, 4.82, 7.099], [8.456, 7.468, 9.761], [5.103, 9.689, 0.217], [9.856, 10.566, 2.564], [7.856, 6.935, 4.441], [5.256, 3.142, 1.214], [4.077, 7.105, 2.606], [4.006, 9.75, 2.968]], "Ga": [[0.782, 1.37, 4.587], [4.921, 1.564, 9.201], [10.39, 5.484, 10.545], [6.831, 2.541, 6.552], [1.969, 3.435, 9.88], [2.344, 7.604, 8.186], [10.391, 7.074, 2.85], [4.168, 10.468, 5.707], [3.29, 2.659, 6.251], [0.296, 9.78, 6.78], [1.592, 9.024, 3.859]], "In": [[0.584, 8.724, 0.306], [8.44, 10.633, 9.928], [8.036, 4.927, 1.968], [9.872, 2.314, 1.049], [7.701, 9.617, 6.372], [7.784, 5.771, 7.473], [5.653, 4.561, 4.45], [9.527, 3.94, 4.632], [9.949, 2.351, 7.796], [4.834, 7.508, 5.623], [2.214, 0.259, 8.667], [3.896, 1.946, 3.497], [7.301, 8.818, 2.118], [7.394, 3.525, 9.7], [5.677, 8.77, 8.49], [7.296, 1.554, 3.758], [4.646, 5.014, 7.964], [2.336, 0.936, 1.156]], "O": [[6.306, 5.385, 9.239], [3.325, 0.916, 6.847], [7.262, 10.36, 8.271], [9.378, 6.09, 9.12], [5.782, 2.815, 2.882], [4.249, 10.59, 1.39], [3.116, 2.016, 9.349], [3.39, 9.019, 4.793], [6.857, 8.125, 5.171], [9.815, 5.284, 3.062], [8.71, 7.791, 3.193], [9.533, 8.828, 9.917], [5.135, 7.977, 10.341], [10.51, 6.928, 1.001], [2.518, 0.188, 3.143], [0.224, 4.962, 5.747], [5.946, 2.215, 10.605], [6.198, 4.628, 0.908], [8.215, 10.469, 3.24], [0.998, 2.223, 0.195], [8.564, 2.896, 2.639], [1.339, 4.907, 0.245], [3.56, 2.717, 1.529], [5.301, 8.434, 2.608], [0.038, 1.308, 2.916], [4.075, 7.157, 7.662], [6.93, 5.829, 3.461], [9.744, 8.531, 6.491], [5.321, 9.419, 6.612], [4.601, 10.471, 9.378], [7.375, 0.919, 5.8], [9.587, 0.235, 0.888], [7.447, 7.674, 8.289], [9.09, 4.205, 0.273], [1.834, 10.209, 10.528], [4.233, 6.163, 4.091], [3.414, 4.764, 9.617], [4.898, 2.827, 5.369], [2.949, 4.318, 6.893], [5.61, 2.777, 7.965], [1.097, 6.585, 7.299], [8.855, 1.95, 9.606], [6.84, 9.933, 0.448], [0.768, 10.308, 5.069], [2.058, 7.392, 9.991], [0.191, 0.503, 7.929], [0.641, 7.428, 4.426], [7.47, 3.464, 5.035], [7.491, 6.993, 0.523], [2.767, 8.288, 2.489], [0.746, 3.718, 8.39], [5.91, 5.593, 6.358], [8.149, 3.633, 7.632], [2.247, 2.491, 4.713], [10.224, 2.225, 5.667], [5.005, 0.229, 4.078], [0.204, 9.159, 2.452], [8.84, 6.204, 5.697], [4.135, 6.177, 1.106], [1.936, 9.252, 7.545]]}}, "run_times": ["melt and quench on the learned potential PET-MAD-S 1.6 (with VASP's single points, to correct its pressure), 6 runs (100 atoms): 3,526 to 5,759 s each on 16 vCPUs (AMD EPYC).", "r²SCAN+rVV10 relaxation in VASP, 6 runs (100 atoms): 935 to 8,832 s each on 16 vCPUs (AMD EPYC, Intel Xeon).", "r²SCAN response to a field in VASP, 4 runs (100 atoms): 2,094 to 2,925 s each on 16 vCPUs (AMD EPYC).", "r²SCAN+rVV10 force constants in VASP, 4 runs (100 atoms): 2,386 to 3,925 s each on 16 vCPUs (AMD EPYC).", "r²SCAN+rVV10 elastic constants in VASP, 6 runs (100 atoms): 2,307 to 12,705 s each on 16 vCPUs (AMD EPYC, Intel Xeon).", "HSE06 levels in VASP, 4 runs (100 atoms): 287 to 360 s each on 16 vCPUs (AMD EPYC).", "r²SCAN optical spectrum in VASP, 4 runs (100 atoms): 1,172 to 2,457 s each on 16 vCPUs (AMD EPYC, Intel Xeon)."]}